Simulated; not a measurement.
{"formula": "Fe5Si", "space_group": "Cmmm", "property": "orbital make-up of the electronic states", "method": {"name": "r²SCAN, with Löwdin's projections of the states", "program": "our DFT code", "known_error": "In our tests on 61 crystals, our DFT code and VASP agreed within 0.05 eV on a centre and 1 point on a share nine times in ten, but another choice of orbitals often changes a share by 10 to 60% of itself, and typically moves a centre by 0.1 eV, or by 0.3 for an early metal's d and 0.7 for a metal's p."}, "notes": ["Our DFT code projects the states on free atoms' orbitals, made orthogonal by Löwdin's method, and our own script averages over energy, so counts and shares are approximate.", "A shell's centre is the mean energy of the middle 80% of its filled states, over all its element's atoms, and its marks are the means around their 10% and 90% points. Its count includes its share of the bonds, so a formally empty shell has one too.", "Energies are from the Fermi level, and states are counted down to −12 eV, or −17 for Si 3p. A shell may have gaps between its marks, so its centre is a mean and needn't be a level. Weight in a distant band can pull a mark far out, and the centre too.", "Densities of states are of both spins, and are converged to about 5%, except beside narrow peaks and in dips. Those at the Fermi level are averaged over about 0.1 eV, so beside a steep edge they take in its tail.", "The rest of the states lies in shells that aren't named, such as most elements' outer s, or in no orbital, as between the atoms. Most metals' empty p shells aren't projected on, so their neighbours' counts and shares take in part of that weight.", "The remaining notes are on the crystal's structure and ground state.", "r²SCAN puts the magnetic metals Cr, Fe and Co too low in energy beside many of their compounds, so one that has been made can seem unstable, most of all where that element is among its competing phases.", "r²SCAN can give a metal moments that are too large, or that the real one lacks, and can choose the wrong order."], "caution": "The crystal's structure or ground state is in some doubt; see the notes after the results.", "structure": {"cell": {"a": 3.904, "b": 11.68, "c": 3.041}, "sites": [["Fe", "2a", 0, 0, 0], ["Fe", "4i", 0, 0.3341, 0], ["Fe", "4j", 0, 0.1637, 0.5], ["Si", "2c", 0.5, 0, 0.5]], "relaxed_in": "r²SCAN", "starting_structure": "a calculated one from the Alexandria database"}, "values": {"filled_shells": {"Fe 3d": {"electrons_per_atom": 6.8, "centre_eV": -2.61, "lower_mark_eV": -4.8, "upper_mark_eV": -0.9}, "Si 3p": {"electrons_per_atom": 3.2, "centre_eV": -4.72, "lower_mark_eV": -7.4, "upper_mark_eV": -1.5}}, "states_at_the_fermi_level_per_eV_per_atom": 0.56, "mean_states_per_eV_per_atom_in_ranges_from_the_fermi_level": {"−1.5 to 0 eV": 0.99, "−0.3 to 0 eV": 0.6, "0 to 0.3 eV": 0.49, "0 to 1.5 eV": 0.56}, "shares_at_the_fermi_level_percent": {"Fe 3d": 80, "Si 3p": 7, "the rest": 13}, "states_at_the_fermi_level_per_eV_per_atom_of_its_element": {"Fe 3d": 0.53, "Si 3p": 0.23}}, "ground_state": {"method": "r²SCAN", "program": "our DFT code", "energy_above_hull_meV_per_atom": 30, "magnetic_order": "ferromagnetic"}, "notes_on_the_results": {"notes": ["Within 1.5 eV of the Fermi level the density of states, per eV and atom and averaged over about 0.1 eV, is highest (1.79) at the lower end of that range. Within 1.5 eV of the Fermi level it is lowest (0.43) at +0.95 eV.", "The remaining notes are on the crystal's structure and ground state.", "Another structure of this formula, one from Alexandria in space group P-3m1, lies 29 meV per atom below the crystal."]}, "run_times": {"this_property": ["Our DFT code, r²SCAN single point with density of states (6 atoms, 1,200 k-points, 7,128-point k-mesh for the density of states, spin-polarised): 57 s on 16 vCPUs (AMD EPYC)."]}}